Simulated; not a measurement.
{"formula": "KTmMgBr6", "space_group": "P-31c", "property": "relaxed structure and formation energy", "method": {"name": "r²SCAN+rVV10", "program": "our DFT code"}, "notes": ["A learned potential took the relaxation's first steps, and DFT finished it. No distortion of lower symmetry was looked for, except any that an order of spins or orbitals brings, so the crystal may be unstable against one.", "The hull is built from a list of measured and predicted phases of these elements, in the same method. Most of those were relaxed by a learned potential and then loosely by DFT, which in a few left the potential's cell as it was.", "Our list of phases has no other structure of this formula, so none was compared.", "Tm is calculated as trivalent, with its 4f electrons held in the core, so their moment and levels are left out. Its PAW file is pslibrary's, regenerated with an added f projector that was set by agreement with VASP.", "Holding 4f in the core leaves false steps in formation energy from one lanthanide to the next. The energy above the hull mostly cancels these steps. A frozen 4f shell overstates the lanthanides' contraction. In our r²SCAN tests against measured cells, insulators' volumes were typically 2% too large with Pr or Nd and 1 to 2% too small with Dy to Tm, against 0.5% too large with Y, La or Lu. Tm's empty 4f level may really lie below the conduction band, and narrow the gap.", "The gap in r²SCAN+rVV10 is usually too narrow, unless a real 4f level lies inside it."], "values": {"formation_energy_eV_per_atom": -1.958, "energy_above_hull_meV_per_atom": 15, "band_gap_eV": 5.03, "gap_is_direct": false, "least_direct_gap_eV": 5.07, "density_g_per_cm3": 4.0, "volume_Å3_per_atom": 32.82, "magnetic_order_without_4f_moments": "none", "dimensions_of_bonding": 3, "is_polar": false, "nearest_neighbours_Å": {"Mg–Br": 2.68, "Tm–Br": 2.75, "K–Br": 3.22}, "neighbours": {"K": "6 Br at 3.22 Å [KBr₆ octahedron]", "Tm": "6 Br at 2.75 Å [TmBr₆ octahedron, angles 82 to 97°]", "Mg": "6 Br at 2.68 Å [MgBr₆ octahedron, angles 85 to 97°]", "Br": "1 Mg at 2.68 Å, 1 Tm at 2.75 Å and 1 K at 3.22 Å"}, "lowest_mixture_of_other_formulas": [{"formula": "K2TmBr5", "space_group": "Pnma", "share_of_atoms": 0.444, "formation_energy_eV_per_atom": -2.093, "structure_is_by_analogy": true}, {"formula": "MgBr2", "space_group": "P-3m1", "share_of_atoms": 0.333, "formation_energy_eV_per_atom": -1.71, "structure_is_from": "the Materials Project"}, {"formula": "TmBr3", "space_group": "C2/m", "share_of_atoms": 0.222, "formation_energy_eV_per_atom": -2.126, "structure_is_by_analogy": true}], "energy_above_that_mixture_meV_per_atom": 15}, "structure": {"cell": {"a": 7.004, "c": 13.906}, "sites": [["K", "2b", 0, 0, 0], ["Tm", "2c", "1/3", "2/3", 0.25], ["Mg", "2d", "2/3", "1/3", 0.25], ["Br", "12i", 0.008, 0.3732, 0.6377]], "relaxed_in": "r²SCAN+rVV10", "before_relaxation": {"source": "a calculated one from the Alexandria database", "space_group": "P-31c", "cell": {"a": 7.106, "c": 14.661}, "sites": [["K", "2b", 0, 0, 0], ["Tm", "2c", "1/3", "2/3", 0.25], ["Mg", "2d", "2/3", "1/3", 0.25], ["Br", "12i", 0.0073, 0.3751, 0.6425]]}}, "notes_on_the_results": {"notes": ["Through its 6 Br, Tm shares edges with 3 Mg. Through its 6 Br, Mg shares edges with 3 Tm. That count leaves out K.", "The formation energy is relative to bcc K, hcp Tm (taken without spin, though weak 5d moments would lower that metal by about 25 meV per atom in r²SCAN with 4f frozen), hcp Mg and solid Br₂.", "No moments survive from a start with parallel spins.", "The band gap is indirect, from M to Γ. The least direct gap lies at Γ."], "on_the_method": {"known_error": "On compounds with a large volume per atom in our tests, it missed measured formation enthalpies by 0.06 eV per atom and volumes by 1.7% on average. Its competing phases and elements may have used any of our builds. Put on one zero, their energies agreed within 0.13 meV per atom in nine of ten, but about one magnetic run in fifty ended in another state."}}, "run_times": {"relaxation_and_ground_state": ["The learned potential PET-OMat, first guess at the structure, which DFT may not use (18 atoms): 7 s on 4 vCPUs (AMD EPYC).", "Our DFT code, r²SCAN+rVV10 single point, 2 runs (18 atoms): 11 s (75 k-points) and 18 s (32 k-points, spin-polarised) on 16 vCPUs (Intel Xeon).", "Our DFT code, r²SCAN+rVV10 relaxation (18 atoms, 32 k-points, 6 steps): 12 s on 16 vCPUs (Intel Xeon).", "Our DFT code, r²SCAN+rVV10 single point with band energies, 2 runs (18 atoms, 32 k-points): 10 s (bands at 9 k-points) and 11 s (bands at 29 k-points) on 16 vCPUs (Intel Xeon).", "Together these used 17 vCPU-minutes."]}}